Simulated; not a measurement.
{"formula": "LaLu3S6", "space_group": "P2_1/m", "property": "relaxed structure and formation energy", "method": {"name": "r²SCAN", "program": "dft", "known_error": "On compounds other than oxides and halides in our tests, it missed measured formation enthalpies by 0.06 eV per atom and volumes by 1.6% on average. Its competing phases and elements may have used any of our builds. Put on one zero, their energies agreed within 0.13 meV per atom in nine of ten, but about one magnetic run in fifty ended in another state."}, "notes": ["A learned potential took the relaxation's first steps, and DFT finished it. No distortion of lower symmetry was looked for, except any that an order of spins or orbitals brings, so the crystal may be unstable against one.", "The hull is built from a list of measured and predicted phases of these elements, in the same method. Most of those were relaxed by a learned potential and then loosely by DFT, which in a few left the potential's cell as it was.", "A label such as Lu1 counts that element's sites, in the structure's order.", "The formation energy is relative to double hcp La, hcp Lu (ferromagnetic in r²SCAN, unlike the real metal; the moments lower that metal by about 25 meV per Lu atom) and orthorhombic S₈.", "Our list of phases has no other structure of this formula, so none was compared.", "The gap in r²SCAN is typically 20 to 30% too narrow, by our tests."], "values": {"formation_energy_eV_per_atom": -2.388, "energy_above_hull_meV_per_atom": 0, "cohesive_energy_eV_per_atom": 5.85, "band_gap_eV": 1.31, "gap_is_direct": true, "least_direct_gap_eV": 1.31, "density_g_per_cm3": 6.2, "volume_Å3_per_atom": 22.91, "magnetic_order": "none", "dimensions_of_bonding": 3, "is_polar": false, "nearest_neighbours_Å": {"Lu–S": 2.6, "La–S": 2.93}, "neighbours": {"La": "8 S at 2.93 to 3.05 Å", "Lu1 and Lu2": "6 S at 2.60 to 2.74 Å [LuS₆ octahedron, angles 84 to 100°]", "Lu3": "7 S at 2.64 to 2.87 Å", "S1": "2 Lu at 2.87 Å and 3 La (2 at 2.93 and 1 at 2.96 Å)", "S2 and S3": "4 Lu at 2.63 to 2.86 Å", "S4": "3 Lu (2 at 2.72 and 1 at 2.82 Å) and 2 La at 3.05 Å", "S5": "3 Lu (2 at 2.60 and 1 at 2.69 Å) and 1 La at 3.03 Å", "S6": "3 Lu (1 at 2.67 and 2 at 2.74 Å) and 2 La at 3.03 Å"}, "shortest_distances_of_other_pairs_Å": {"La–La": 3.95, "Lu–Lu": 3.95, "La–Lu": 3.97}, "lowest_mixture_of_other_formulas": [{"formula": "Lu2S3", "space_group": "Fddd", "share_of_atoms": 0.5, "formation_energy_eV_per_atom": -2.325, "structure_is_by_analogy": true}, {"formula": "LaLuS3", "space_group": "Cmcm", "share_of_atoms": 0.5, "formation_energy_eV_per_atom": -2.448, "structure_is_by_analogy": true}], "energy_above_that_mixture_meV_per_atom": -2}, "structure": {"cell": {"a": 10.967, "b": 3.946, "c": 11.205, "beta": 109.06}, "sites": [["La", "2e", 0.0523, 0.25, 0.1974], ["Lu", "2e", 0.1614, 0.25, 0.589], ["Lu", "2e", 0.4468, 0.25, 0.3343], ["Lu", "2e", 0.6783, 0.25, 0.0002], ["S", "2e", 0.1234, 0.25, 0.9639], ["S", "2e", 0.3915, 0.25, 0.5555], ["S", "2e", 0.4778, 0.25, 0.1114], ["S", "2e", 0.7267, 0.25, 0.7684], ["S", "2e", 0.7994, 0.25, 0.2513], ["S", "2e", 0.9183, 0.25, 0.5893]], "relaxed_in": "r²SCAN", "before_relaxation": {"source": "a calculated one from the Materials Project", "space_group": "P2_1/m", "cell": {"a": 10.942, "b": 3.937, "c": 11.176, "beta": 109.04}, "sites": [["La", "2e", 0.0522, 0.25, 0.1973], ["Lu", "2e", 0.1618, 0.25, 0.5892], ["Lu", "2e", 0.4467, 0.25, 0.3342], ["Lu", "2e", 0.6777, 0.25, 0.0004], ["S", "2e", 0.124, 0.25, 0.9637], ["S", "2e", 0.3916, 0.25, 0.5556], ["S", "2e", 0.4777, 0.25, 0.1113], ["S", "2e", 0.7261, 0.25, 0.7685], ["S", "2e", 0.799, 0.25, 0.2514], ["S", "2e", 0.9184, 0.25, 0.5891]]}}, "notes_on_the_results": {"notes": ["Through its 8 S, La shares faces with 2 La and 1 Lu, edges with 2 La and 6 Lu, and corners with 6 Lu. Through its 6 S, Lu1 shares edges with 3 La and 4 Lu, and corners with 2 La and 5 Lu (Lu–S–Lu 117 to 129°). Through its 6 S, Lu2 shares edges with 1 La and 6 Lu, and corners with 2 La and 4 Lu (Lu–S–Lu 117 to 140°). Through its 7 S, Lu3 shares a face with 1 La, edges with 2 La and 6 Lu, and corners with 2 La and 3 Lu.", "The relaxed crystal is itself among the listed phases, one from the Materials Project, and the Materials Project or the COD lists a sample in its space group.", "No moments survive from a start with parallel spins.", "The band gap is direct, at Γ."]}, "run_times": {"relaxation_and_ground_state": ["r²SCAN single point (20 atoms, 24 k-points, spin-polarised): 38 s on 4 vCPUs (Intel Xeon Platinum 8488C).", "r²SCAN single point (20 atoms, 90 k-points): 15 s on 16 vCPUs (AMD EPYC).", "r²SCAN relaxation (20 atoms, 24 k-points, 6 steps): 15 s on 16 vCPUs (AMD EPYC).", "r²SCAN single point with band energies (20 atoms, 24 k-points, bands at 57 k-points): 18 s on 16 vCPUs (AMD EPYC).", "r²SCAN single point with band energies (20 atoms, 24 k-points, bands at 5 k-points): 20 s on 4 vCPUs (AMD EPYC).", "Together these used 17 vCPU-minutes."]}}